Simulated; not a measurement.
{"formula": "BiScCr2O6", "space_group": "R3", "property": "magnetocrystalline anisotropy and orbital moments", "method": {"name": "r²SCAN with spin–orbit coupling, in the projected form, by second variation, without the spins' canting", "program": "dft", "known_error": "On insulators with first-row d³ or high-spin d⁵ ions in our tests, it missed the measured anisotropy by up to 0.35 meV per magnetic atom. On eight of those in the DFT code, second variation missed by up to 0.13 meV, which was half of that crystal's measured value, and gave the wrong sign for one with a tiny anisotropy. r²SCAN has no unique form for spins that can tilt. On 60 random magnets with small cells, in the DFT code but with older PAW data and coarser k-meshes, the spin–orbit part in its multicollinear form, which we trust less, differed from the projected form's by a median of 21%, and had the other sign for 6."}, "notes": ["In the calculated order, spins are parallel out to 3.81 Å, and opposed in all of the Cr1–Cr2 pairs at 3.86 Å and in none of the Cr1–Cr1 pairs at 5.35 Å. An element's sites are numbered as they come in the structure. The real crystal's pattern can be another.", "The anisotropy is for 0 K, and includes the dipolar energy. We haven't tested the orbital moments against measurements.", "The remaining notes are on the crystal's structure and ground state.", "In our tests on oxides, the gap in r²SCAN with a U missed measured ones by 0.5 eV on average, and was about as often too wide as too narrow.", "With spin–orbit coupling a gap in r²SCAN+U is usually too narrow, so it needn't be nearer the real one than the gap without.", "r²SCAN+U can choose the wrong magnetic order, or give one to a crystal that really has none."], "caution": "Some of these results are doubtful; see the notes after them.", "values": {"anisotropy_constant_MJ_per_m3": -0.1, "anisotropy_energy_meV_per_magnetic_atom": -0.035, "easy_plane_at_right_angles_to": "c", "direction_is_clear_of_the_known_error": false, "orbital_moments_μB": {"spins along c": {"Cr1": -0.025, "Cr2": -0.025}, "spins along a": {"Cr1": -0.025, "Cr2": -0.023}}}, "structure": {"cell": {"a": 5.352, "c": 13.627}, "sites": [["Bi", "3a", 0, 0, 0], ["Sc", "3a", 0, 0, 0.4844], ["Cr", "3a", 0, 0, 0.2731], ["Cr", "3a", 0, 0, 0.7761], ["O", "9b", 0.0139, 0.6294, 0.5331], ["O", "9b", 0.0201, 0.4318, 0.0361]], "relaxed_in": "r²SCAN+U (U = 1 eV on Cr)", "starting_structure": "a calculated one from the Alexandria database"}, "ground_state": {"method": "r²SCAN+U", "program": "dft", "energy_above_hull_meV_per_atom": 71, "magnetic_order": "antiferromagnetic"}, "notes_on_the_results": {"notes": ["Spin–orbit coupling is added to the collinear state by second variation. In r²SCAN the spin moments within atomic spheres are Cr1 ±2.40, Cr2 ±2.37 μB. This calculation leaves out the U, so its moments and gap differ from the ground state's. Without spin–orbit coupling, and on a rough k-mesh, the gap is about 2.5 eV.", "The spins come out lying in the plane at right angles to c. Along c they cost 0.0352 meV per magnetic atom more, so K = −0.100 MJ/m³. K is less than semilocal functionals usually miss by in an insulator, so which direction is easier isn't settled.", "In meV per magnetic atom, the energy along a less that along c is made of −0.0097 from spin–orbit coupling in second variation and −0.0255 from the dipolar fields between the atoms (without a sample's shape). Half the change in each element's spin–orbit energy is Bi −0.0036, Sc +0.0004, Cr −0.0063, O −0.0001. That splits what two elements cause together equally between them, and would add up to the first part if second order were exact.", "Orbital moments are means over a site's atoms, projected on orthogonalised (Löwdin) atomic orbitals, in second variation, and positive where parallel to the atom's spin.", "The dipolar part is summed over the spin density of the run without spin–orbit coupling. It leaves out each atom's field on itself, taking an atom to be all the points that lie nearest to it. With touching spheres as the atoms, it would be −0.0244 meV per magnetic atom, in place of −0.0255.", "In its projected form, r²SCAN sees the spin density only along the direction that is being tested, so a tilt of the spins away from that direction has no exchange field. Symmetry lets the spins cant when they lie along some of these directions. The projected form leaves out the energy of that canting, which can exceed the whole anisotropy, and reverse its sign. Second variation in the multicollinear form, which includes canting but can also give an ion a false anisotropy, above all one of spin ½, would make the whole energy along a less that along c −0.0395 meV per magnetic atom, in place of −0.0352.", "The finest k-mesh has 392 points, with a smearing of 0.05 eV. The directions are compared by their free energies at that smearing. The PAW data and the cutoff, of 594 eV, are the defaults of the DFT code."]}, "run_times": {"this_property": ["r²SCAN single point (20 atoms, 49 k-points, spin-polarised): 34 s on 4 vCPUs (Intel Xeon).", "NumPy and SciPy, dipolar sum over the spin density: 17 s on 4 vCPUs (Intel Xeon).", "r²SCAN single point with force-theorem magnetic anisotropy, continued from the converged state, 3 runs (20 atoms, 49 k-points, spin-polarised): from 2.1 min to 11 min (392-point k-mesh for the non-self-consistent bands) on 4 vCPUs (Intel Xeon), summing to 20 min.", "Together these used 84 vCPU-minutes."]}}